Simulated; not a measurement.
{"formula": "Sr2Pt3Al4Ge", "space_group": "P-4m2", "property": "plasma frequency and Fermi velocity", "method": {"name": "r²SCAN", "program": "The DFT code and BoltzTraP2 26.3.1", "known_error": "In our tests on 28 metals, its plasma frequencies missed the measured ones by 13% in the median and were mostly too high, most of all in the magnets Fe and FeSn, at 1.7 and 2.6 times the measured."}, "notes": ["BoltzTraP2 interpolated the bands from 660 irreducible k-points. The sums over the Fermi surface are at 300 K, without spin–orbit coupling. The plasma frequency is Drude's, unscreened. All electrons are taken to have one mean free path λ, which isn't calculated. Correlations that make electrons heavier are left out."], "structure": {"cell": {"a": 4.381, "c": 10.419}, "sites": [["Sr", "2g", 0, 0.5, 0.2464], ["Pt", "1a", 0, 0, 0], ["Pt", "2g", 0, 0.5, 0.6248], ["Al", "1c", 0.5, 0.5, 0.5], ["Al", "1d", 0, 0, 0.5], ["Al", "2g", 0, 0.5, 0.8673], ["Ge", "1b", 0.5, 0.5, 0]], "relaxed_in": "r²SCAN", "starting_structure": "a calculated one from the Alexandria database"}, "values": {"plasma_frequency_eV": 4.67, "rms_fermi_velocity_1e5_m_per_s": 5.82, "resistivity_times_mean_free_path_1e-16_ohm_m2": 14.1, "lowest_plasma_frequency_eV": 2.08, "highest_plasma_frequency_eV": 5.53, "resistivity_times_mean_free_path_along_best_axis_1e-16_ohm_m2": 10.2, "resistivity_times_mean_free_path_along_worst_axis_1e-16_ohm_m2": 60.2}, "ground_state": {"method": "r²SCAN", "program": "dft", "energy_above_hull_meV_per_atom": 87, "magnetic_order": "none"}, "notes_on_the_results": {"notes": ["The plasma frequency is 5.53 eV in the ab plane and 2.08 along c, with a root mean square of 4.67. On their own k-mesh, these sums have 0.49 states per eV and atom at the Fermi level.", "The resistivity times λ is 10.2 × 10⁻¹⁶ Ω m² in the ab plane and 60.2 along c, with a harmonic mean of 14.1."]}, "run_times": {"this_property": ["r²SCAN single point with band energies (10 atoms, 256 k-points, bands at 50 k-points): 28 s on 4 vCPUs (AMD EPYC).", "r²SCAN single point with band energies, 6 runs (10 atoms, 256 k-points): from 14 s (bands at 115 k-points) to 23 s (bands at 320 k-points) on 16 vCPUs (AMD EPYC), summing to 1.9 min.", "BoltzTraP2, band interpolation and Boltzmann transport, 4 runs (10 atoms, 7 bands): from 5 s (50 irreducible k-points) to 10 s (660 irreducible k-points) on 4 vCPUs (AMD EPYC), summing to 28 s.", "Together these used 33 vCPU-minutes."]}}